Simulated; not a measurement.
{"property": "how strain changes a hop's barrier", "host": "germanium", "formula": "Ge", "defect": "an interstitial Ca", "symbol": "Ca_i", "method": "Plane-wave PAW DFT, in a supercell of 256 sites with one k-point away from Γ, Gaussian smearing of 0.01 eV and no symmetry, at 0 K and without vibrations, dispersion or spin–orbit coupling. The starts are the lowest form and the highest saddle of the lowest path for long-range travel that a search with elastic bands had found in r²SCAN, without strain and with an older build. r²SCAN relaxed the atoms to 0.005 eV/Å without strain, and to 0.01 at each strain of the series. The saddle, to twice those forces, came from a minimum-mode search that tested its curvature and order once but not its ends, and was mostly followed by relaxations across that mode and our own Newton steps along it. HSE06 and PBEsol each moved the atoms again, without strain. Each method has its own lattice and elastic constants, and its cutoff's middle is 450 eV in r²SCAN, 390 eV in HSE06 and 390 eV in PBEsol. Each relaxed cell was searched for lower electronic states. A strained one starts from the unstrained structure and magnetic order, so another form may come lower under strain. Dipoles come from the stress less the perfect supercell's, averaged over the defect's own symmetry. Charged formation energies have Kumagai and Oba's correction, with r²SCAN's static permittivity and its slope in the strain. Their dipoles take the band edge's own slope, in place of the program's estimated offset. A barrier is a plain difference of energies.", "known_error": "This kind missed its check against measurements. The main methods missed five measured migration volumes, all small, by 93% of their mean size on average. Only one was in a host with a gap, germanium, where r²SCAN has the right sign but over twice the size. No saddle's anisotropy was checked. A migration volume can depend on the supercell's size, mostly in oxides and Ge. In r²SCAN a larger supercell changed 13 of 77 migration volumes by over 10% and 0.5 Å³, with a median of 19% among those. Ten of them were among the 32 in oxides, and two among the five in Ge.", "definitions": "Strain and stress are positive in tension. The conventional cell's a lies along x and its b in the plane of x and y, and tensors are listed as xx, yy, zz, yz, xz and xy. The elastic dipole is minus the formation energy's slope in the strain, with the atoms' chemical potentials fixed. The relaxation volume is that energy's slope in the pressure, where 1 Å³ is 6.24 meV/GPa. It's the crystal's change of volume at a fixed number of sites. An atom's listed neighbours are only its nearest, and may leave out bonds that are over about a tenth longer. A charged defect's values depend on where its electrons go, and have the Fermi level tied to the valence band's top unless they name the conduction band. Where a strain splits either edge, dipoles and slopes take its mean. Germanium's gap and conduction edge are taken at L, as in the real crystal, though a method can put Γ lower. The barrier is the saddle's energy over the lowest form's, which needn't lie beside it, and leaves out the defect's formation. The migration dipole is the saddle's less the mean over the lowest form's orientations, and a positive migration volume means that pressure raises the barrier. Under biaxial strain the crystal is a film on the named plane with a free face, and under uniaxial stress a bar along the named direction with free sides, both by linear elasticity. Slopes are for the printed orientation under each equivalent plane or direction. The series takes at each sign the one that lowers the energy most, as if the defect could turn, and does so for the form and the saddle separately, so it gives the easiest copy of this hop, which needn't be enough for long-range travel. The barrier's slopes hold only while a strain splits the lowest form's orientations by less than kT.", "notes": ["In this host relaxation volumes, and the slopes that follow from them, depend on the supercell's size. In r²SCAN a larger supercell changed 9 of 13 tested states' relaxation volumes in this host by 12 to 36%.", "This charge needn't be the stable one at a given Fermi level."], "host_crystal": {"space_group": "Fd-3m", "a_b_c_Å": {"r²SCAN": [5.676, 5.676, 5.676], "HSE06": [5.686, 5.686, 5.686], "PBEsol": [5.676, 5.676, 5.676]}, "volume_per_atom_Å3": {"r²SCAN": 22.86, "HSE06": 22.98, "PBEsol": 22.85}, "bulk_modulus_GPa": {"r²SCAN": 72, "HSE06": 72, "PBEsol": 68}, "elastic_constants_in_r²SCAN_GPa": {"C11": 127, "C12": 44, "C44": 67}, "band_gap_eV": {"r²SCAN": 0.43, "HSE06": 0.74, "PBEsol": 0.09}, "gap_under_pressure_meV_per_GPa": {"r²SCAN": 46.5, "HSE06": 50.6, "PBEsol": 44.1}}, "lowest_form": {"charge": 2, "net_spin_μB": 0, "structure_in_r²SCAN": {"point_group_within_0.04_Å": "-43m", "in_words": "One Ca lies between the sites, with 4 Ge at 2.68 Å and 6 Ge at 2.94 Å.", "nearest_atoms_Å": ["Ca 0.00 0.00 0.00", "Ge -1.55 -1.55 1.55", "Ge 1.55 1.55 1.55", "Ge 1.55 -1.55 -1.55", "Ge -1.55 1.55 -1.55", "Ge 0.00 0.00 -2.94", "Ge 0.00 -2.94 0.00", "Ge 2.94 0.00 0.00", "Ge -2.94 0.00 0.00", "Ge 0.00 2.94 0.00", "Ge 0.00 0.00 2.94"]}, "Bader_charges_and_volumes_in_r²SCAN": "Ca +1.25 e and 12.1 Å³", "elastic_dipole_eV": {"r²SCAN": [13.8, 13.8, 13.8, 0.0, 0.0, 0.0], "HSE06": [13.3, 13.3, 13.3, 0.0, 0.0, 0.0], "PBEsol": [12.4, 12.4, 12.4, 0.0, 0.0, 0.0]}, "relaxation_volume_Å3": {"r²SCAN": 30.8, "HSE06": 29.6, "PBEsol": 29.2}, "relaxation_volume_with_the_Fermi_level_at_the_conduction_band_Å3": {"r²SCAN": 45.7, "HSE06": 45.8, "PBEsol": 43.4}}, "saddle": {"charge": 2, "net_spin_μB": 0, "structure_in_r²SCAN": {"point_group_within_0.04_Å": "-3m", "in_words": "One Ca lies between the sites, with 6 Ge at 2.66 Å. The host's other largest moves are Ge by 0.31 Å, Ge by 0.31 Å, Ge by 0.31 Å and Ge by 0.31 Å.", "nearest_atoms_Å": ["Ca 0.00 0.00 0.00", "Ge -0.83 -0.83 -2.39", "Ge 0.83 0.83 2.39", "Ge 2.39 -0.83 0.83", "Ge 0.83 -2.39 -0.83", "Ge -0.83 2.39 0.83", "Ge -2.39 0.83 -0.83"]}, "Bader_charges_and_volumes_in_r²SCAN": "Ca +1.26 e and 12.6 Å³", "elastic_dipole_eV": {"r²SCAN": [16.5, 16.5, 16.5, 4.8, 4.8, -4.8], "HSE06": [16.0, 16.0, 16.0, 4.7, 4.7, -4.7], "PBEsol": [14.9, 14.9, 14.9, 4.3, 4.3, -4.3]}, "relaxation_volume_Å3": {"r²SCAN": 36.7, "HSE06": 35.6, "PBEsol": 35.2}, "relaxation_volume_with_the_Fermi_level_at_the_conduction_band_Å3": {"r²SCAN": 51.6, "HSE06": 51.8, "PBEsol": 49.3}}, "hop": {"largest_moves_between_its_ends": "Ca by (-1.4, -1.4, 1.4) Å", "barrier_eV": {"r²SCAN": 1.42, "HSE06": 1.45, "PBEsol": 1.34}, "migration_dipole_eV": {"r²SCAN": [2.7, 2.7, 2.7, 4.8, 4.8, -4.8], "HSE06": [2.7, 2.7, 2.7, 4.7, 4.7, -4.7], "PBEsol": [2.5, 2.5, 2.5, 4.3, 4.3, -4.3]}, "migration_volume_Å3": {"r²SCAN": 6.0, "HSE06": 6.0, "PBEsol": 5.9}, "slopes_of_the_barrier": {"meV_per_%_of_biaxial_strain": {"(0 0 1), (0 1 0), (1 0 0)": {"r²SCAN": -35, "HSE06": -35, "PBEsol": -29}}, "meV_per_%_of_strain_under_uniaxial_stress": {"[1 1 0], [1 0 -1], [0 1 -1]": {"r²SCAN": 31, "HSE06": 30, "PBEsol": 30}, "[1 -1 0], [0 1 1], [1 0 1]": {"r²SCAN": -66, "HSE06": -65, "PBEsol": -58}}}, "classical_rates_with_an_assumed_prefactor_of_1e13_per_s": {"at_400_°C": {"log10_of_hops_per_s": {"r²SCAN": 2.3, "HSE06": 2.1, "PBEsol": 3.0}, "factor_at_1_GPa_of_pressure": {"r²SCAN": 0.53, "HSE06": 0.52, "PBEsol": 0.53}, "range_of_the_methods_in_decades": 0.9}}}, "agreement_of_the_methods": "Each of the defect's volumes and slopes has 3 methods. Of the 8 that aren't close to zero, they agree on every sign, and their range is a median 5% of the largest size.", "series_in_r²SCAN": {"hydrostatic_pressure": {"volume_change_%": [-1.5, 0.0, 1.5], "pressure_GPa": [1.12, 0.0, -1.04], "lowest_form": {"mean_distance_from_Ca_to_its_10_nearest_Ge_Å": [2.823, 2.837, 2.851]}, "saddle": {"mean_distance_from_Ca_to_its_6_nearest_Ge_Å": [2.647, 2.659, 2.672]}, "barrier_eV": [1.465, 1.425, 1.384]}, "biaxial_strain_on_(0 0 1)_unless_another_is_named": {"strain_%": [-2.0, -1.0, 0.0, 1.0, 2.0], "stress_GPa": [-3.03, -1.46, 0.0, 1.35, 2.52], "volume_change_per_unit_strain": 1.3, "lowest_form": {"mean_distance_from_Ca_to_its_10_nearest_Ge_Å": [2.813, 2.825, 2.837, 2.849, 2.861]}, "saddle": {"mean_distance_from_Ca_to_its_6_nearest_Ge_Å": [2.639, 2.649, 2.659, 2.67, 2.681]}, "barrier_eV": [1.484, 1.457, 1.425, 1.388, 1.346]}, "uniaxial_stress_along_[1 1 0]_unless_another_is_named": {"strain_%": [-1.0, 0.0, 1.0], "stress_GPa": [-1.42, 0.0, 1.34], "volume_change_per_unit_strain": 0.64, "lowest_form": {"mean_distance_from_Ca_to_its_10_nearest_Ge_Å": [2.831, 2.837, 2.843]}, "saddle": {"direction": ["[1 1 0]", null, "[1 -1 0]"], "mean_distance_from_Ca_to_its_6_nearest_Ge_Å": [2.657, 2.659, 2.667]}, "barrier_eV": [1.391, 1.425, 1.36]}}, "run_times": ["r²SCAN relaxation and search for lower states of the perfect supercell, in the DFT code (256 atoms): 252 s on 32 vCPUs (AMD EPYC).", "r²SCAN relaxation and search for lower states, in the DFT code (257 atoms): 665 s on 32 vCPUs (Intel Xeon).", "r²SCAN relaxations and searches for lower states under strain of the perfect supercell, in the DFT code, 4 runs (256 atoms): 372 to 753 s each on 32 vCPUs (AMD EPYC).", "r²SCAN relaxations and searches for lower states under strain, in the DFT code (257 atoms): 2,526 s on 32 vCPUs (Intel Xeon).", "r²SCAN saddle search and search for lower states, in the DFT code (257 atoms): 1,383 s on 32 vCPUs (AMD EPYC).", "r²SCAN saddle searches and searches for lower states under strain, in the DFT code (257 atoms): 2,209 s on 32 vCPUs (AMD EPYC).", "HSE06 relaxation and search for lower states of the perfect supercell, in the DFT code (256 atoms): 84 s on one H200.", "HSE06 relaxation and search for lower states, in the DFT code (257 atoms): 81 s on one H200.", "HSE06 saddle search and search for lower states, in the DFT code (257 atoms): 81 s on one H200.", "PBEsol relaxation and search for lower states of the perfect supercell, in the DFT code (256 atoms): 150 s on 32 vCPUs (AMD EPYC).", "PBEsol relaxation and search for lower states, in the DFT code (257 atoms): 343 s on 32 vCPUs (Intel Xeon).", "PBEsol saddle search and search for lower states, in the DFT code (257 atoms): 279 s on 32 vCPUs (AMD EPYC)."]}